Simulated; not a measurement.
{"formula": "LaOs2", "space_group": "P6_3/mmc", "property": "relaxed structure and ground state", "method": {"name": "SCAN", "program": "VASP 6.6.1", "in_general": "The crystal is relaxed with density functional theory in VASP, a plane-wave PAW code, using SCAN, a meta-GGA functional, with spin. DFT starts from a learned potential's guess (PET-MAD or PET-OMat) where that lies near the starting structure, and from the starting structure too where the guess goes far. A few collinear magnetic orders are tried wherever a moment survives, and the relaxation keeps the starting symmetry unless such an order lowers it. All this is at 0 K, for perfectly ordered crystals, without zero-point energy, spin–orbit coupling, a Hubbard U or long-range dispersion forces. VASP gives the energies, forces and stresses, and our own optimiser moves the atoms and the cell, with the stress corrected for the finite cutoff."}, "values": {"volume_Å3_per_atom": 18.75, "density_g_per_cm3": 15.33, "formation_energy_eV_per_atom": -0.106, "band_gap_eV": 0.0, "magnetic_order": "none"}, "structure": {"cell": {"a": 5.301, "c": 9.246}, "sites": [["La", "4f", "1/3", "2/3", 0.0647], ["Os", "2a", 0, 0, 0], ["Os", "6h", 0.8304, 0.6608, 0.25]], "relaxed_in": "SCAN", "starting_structure": "a calculated one from the Materials Project", "before_relaxation": {"space_group": "P6_3/mmc", "cell": {"a": 5.346, "c": 9.327}, "sites": [["La", "4f", "1/3", "2/3", 0.0651], ["Os", "2a", 0, 0, 0], ["Os", "6h", 0.8308, 0.6616, 0.25]]}}, "notes_on_the_results": {"notes": ["Relaxed LaOs₂: space group P6_3/mmc, 12 atoms in the primitive cell, 18.75 Å³ per atom, 15.33 g/cm³", "Neighbours: La has 12 Os (3 at 3.12, 6 at 3.16 and 3 at 3.28 Å) and 4 La (3 at 3.29 and 1 at 3.43 Å). Os1 has 6 Os at 2.79 Å and 6 La at 3.12 Å [icosahedron]. Os2 has 6 Os (2 at 2.60, 2 at 2.70 and 2 at 2.79 Å) and 6 La (4 at 3.16 and 2 at 3.28 Å) [icosahedron].", "Formation energy: −0.106 eV per atom, from double hcp La (space group P6_3/mmc) and hcp Os (space group P6_3/mmc).", "Magnetism: no moments. No lower state came from starting with parallel or opposed spins.", "Band gap (SCAN): none, so it is a metal. The density of states at the Fermi level, averaged over about 0.1 eV, is 0.98 per eV per atom."]}, "run_times": {"this_calculation": ["VASP, SCAN single point, 8 runs (12 atoms, light settings): from 7.2 min (32 k-points, spin-polarised) to 2.4 h (144 k-points, spin-polarised) on 4 vCPUs, summing to 3.8 h.", "VASP, SCAN single point, 2 runs (12 atoms): 8.6 min (320 k-points) and 10 min (144 k-points, spin-polarised, light settings) on 16 vCPUs (AMD EPYC).", "The learned potential PET-OMat, finite-difference Hessian to precondition DFT's relaxation (12 atoms): 10 s on 4 vCPUs (AMD EPYC).", "VASP, SCAN relaxation (12 atoms, 144 k-points, 6 steps): 16 min on 16 vCPUs (Intel Xeon).", "VASP, SCAN single point with band energies (12 atoms, 320 k-points, bands at 64 k-points): 8.7 min on 16 vCPUs (AMD EPYC).", "Together these used 27 vCPU-hours."]}}